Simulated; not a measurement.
{"material": "amorphous SiO₂/largely crystalline HfO₂ with an oxide layer of 75% Yb and 25% Be", "family": "dipole layers between amorphous silica and largely crystalline hafnia", "design": {"dopant": "Be", "codopant": "Yb", "share": 75}, "added_cations_1e14_per_cm2": {"Be": 1.81, "Yb": 5.44}, "method": "Learned potentials made this structure. NEP89 quenched the two films, and PET-MAD relaxed them, and then, with every mass set to 25 u, melted the middle of the stack at 5000 K, held it at 3200 K for 4.5 ps, cooled it to 1400 K in 9 ps and then to 100 K, and relaxed it. r²SCAN in VASP at 420 eV (PAW, Γ point, dipole correction) then relaxed it for up to 12 steps, towards 0.12 eV/Å. Atoms tagged 0 stayed where the potentials put them, and those tagged 2 moved as one body. A threshold shift is the vacuum step of a blank, which is the same stack with a layer of HfO₂, less this stack's. The learned potential is poor for open 4f shells, so it melted Lu in place of Yb, and only the DFT relaxation tells the two apart. There Yb is trivalent, with its 4f electrons held in the core, so their levels are left out of the gap. Our DFT code has no PAW file of Eu, Gd or Yb with 4f in the core, so VASP calculated these cells. The undoped ones are our DFT code's.", "check_against_measurements": "This method missed its check: for six elements, differences between mean shifts were 0.32 V off, where 0.25 was allowed and predicting no change gives 0.44. That supports a large change's direction, and not its size. The other quantities are unchecked. No measured shift was compared for Be. No measured shift was compared for Yb.", "limits": "There is no silicon channel, gate metal or fixed charge, and the layer was put at the interface by hand. The potentials have no explicit long-range electrostatics. PET-MAD's energies favour large dipoles more than r²SCAN's do, so it probably exaggerates differences between layers. The slab's free faces can set its gap. The melt's height is fixed by an assumed volume for each oxide, which the added thickness mostly repeats.", "note": "This is one small glass. Its step scatters from glass to glass by 0.6 to 1.2 V, depending on the layer, so only the mean of many is a prediction. A state's shares are of its weight inside VASP's PAW spheres, and another division would give other shares.", "zero_of_the_shifts": "The blank only adds HfO₂ to HfO₂, which should shift nothing, yet its vacuum step lies 0.26 ± 0.05 V from that of the stack with no layer, for an unknown cause. So the zero of these shifts is unsure by about that much, and those from the blank were mostly more negative than the measured ones.", "threshold_shift_of_all_cells_V": {"mean": -0.31, "standard_error": 0.082, "cells": 125, "mean_from_the_stack_with_no_layer": -0.051}, "r2SCAN": {"vacuum_step_hafnia_less_silica_eV": -1.133, "slab_gap_eV": 4.012, "highest_filled_state_shares": {"O": 0.9, "Si": 0.0, "Hf": 0.04, "Yb": 0.05, "Be": 0.0}, "lowest_empty_state_shares": {"O": 0.14, "Si": 0.0, "Hf": 0.84, "Yb": 0.01, "Be": 0.0}, "threshold_shift_V": -0.133, "largest_force_left_eV_per_angstrom": 0.112, "dopants": {"Be": {"effective_coordination_number": 2.96, "oxygen_bond_angstrom": 1.563, "share_of_its_oxygens_on_Si": 0.67, "share_of_its_oxygens_on_Hf": 0.33}, "Yb": {"effective_coordination_number": 5.18, "oxygen_bond_angstrom": 2.187, "share_of_its_oxygens_on_Si": 0.58, "share_of_its_oxygens_on_Hf": 0.58}}, "Si_O_Si_bridges": 40, "oxygens_on_one_Si": 17, "O_O_bonds": 0}, "structure_from_the_learned_potentials": {"cell_angstrom": [10.5, 10.5, 28.0], "elements": "O O Si O O O O O O Si Si O Si Si Si O O O Si O O O Si O O O Si Si O O Si O O O Si O Si O O Si O O O O O Si O Si O Si Si O O Si Si Si O O O O O Si O O O O Si Si O O O O Hf O O Hf Hf O O Hf O O O Hf O O O O O O O O O Hf O O O Hf Hf O O Hf O Hf O O Hf O Hf O Hf O O O Hf O Hf Hf O O O O O Hf Hf O Hf Hf Hf Hf O O O O O O Hf O O O O Hf O O Yb O Yb O Yb O O Be O O O Yb Be Yb O O O O Yb", "tags": "0111101110000010111110111110000101101110001000100110001101101110110101012112212111112221121122221122211112222121211112222211211211111122112222221111111111111111111", "positions_angstrom": [[4.499, 5.243, 7.838], [2.176, 2.568, 9.28], [4.736, 5.521, 13.991], [4.964, 5.677, 12.371], [1.636, 8.199, 10.435], [5.368, 9.921, 7.668], [6.675, 2.729, 15.599], [9.812, 3.29, 12.515], [0.155, 6.063, 9.712], [0.792, 3.009, 8.488], [7.914, 2.068, 6.214], [8.447, 5.785, 8.347], [2.76, 0.124, 5.474], [0.438, 2.083, 5.703], [9.047, 5.92, 9.813], [2.792, 8.955, 5.06], [0.088, 5.866, 14.205], [8.506, 7.314, 10.398], [1.442, 6.585, 10.524], [8.575, 4.646, 10.714], [9.32, 7.966, 12.822], [0.823, 3.657, 5.319], [2.938, 9.043, 10.875], [6.289, 0.861, 9.662], [6.671, 7.702, 12.134], [8.171, 1.91, 11.148], [3.075, 3.042, 10.568], [3.788, 9.513, 7.861], [1.086, 4.467, 7.769], [6.609, 2.054, 5.209], [2.963, 7.455, 5.891], [5.398, 6.437, 9.969], [4.731, 3.863, 5.584], [6.126, 5.006, 14.737], [4.236, 5.417, 9.399], [4.02, 1.155, 5.055], [9.632, 5.82, 15.514], [1.122, 6.34, 12.101], [4.201, 8.151, 11.585], [8.201, 5.135, 6.89], [9.337, 1.757, 5.461], [6.716, 5.608, 6.321], [2.06, 3.812, 11.507], [8.079, 3.522, 6.918], [2.84, 0.066, 7.093], [6.01, 0.874, 8.083], [4.317, 3.947, 10.016], [5.057, 2.26, 5.741], [9.622, 5.495, 6.12], [9.25, 3.162, 10.992], [7.15, 0.64, 11.017], [3.342, 8.028, 7.368], [1.396, 0.926, 5.013], [5.08, 5.308, 6.308], [5.042, 1.837, 12.606], [6.233, 4.202, 16.329], [7.493, 1.018, 7.404], [5.971, 0.5, 12.162], [7.583, 9.127, 16.626], [1.676, 6.366, 5.908], [2.795, 6.027, 9.833], [5.358, 6.96, 11.494], [10.112, 2.925, 9.612], [4.261, 6.503, 5.51], [3.524, 9.66, 9.493], [8.651, 1.122, 14.961], [0.707, 5.04, 6.257], [8.181, 8.221, 11.678], [0.707, 1.94, 7.285], [8.925, 4.317, 15.458], [5.08, 1.998, 7.354], [8.019, 9.771, 11.194], [8.946, 4.928, 21.448], [4.984, 2.51, 19.126], [7.143, 3.739, 17.826], [3.695, 2.341, 22.553], [7.195, 2.342, 22.555], [4.335, 1.33, 14.008], [5.444, 6.29, 22.928], [3.83, 0.838, 18.546], [9.005, 2.338, 19.241], [5.422, 5.079, 19.423], [9.016, 10.121, 19.399], [6.704, 0.647, 15.85], [0.191, 9.064, 21.172], [8.948, 3.486, 22.977], [3.694, 9.064, 21.169], [8.522, 6.981, 15.281], [3.484, 4.537, 14.253], [3.699, 6.342, 20.97], [6.589, 5.801, 16.915], [1.882, 4.992, 19.329], [7.189, 9.063, 21.17], [8.939, 10.176, 21.455], [7.193, 6.344, 20.97], [8.94, 1.042, 22.927], [1.626, 7.858, 18.567], [0.078, 6.645, 18.827], [5.442, 10.18, 21.458], [7.199, 3.814, 21.161], [1.944, 3.483, 22.971], [10.472, 0.906, 18.769], [4.817, 1.0, 16.678], [0.34, 1.298, 15.458], [8.999, 5.134, 19.337], [0.195, 6.344, 20.968], [5.447, 4.93, 21.446], [5.443, 1.045, 22.934], [0.192, 7.587, 22.558], [4.65, 3.884, 16.659], [3.693, 7.588, 22.558], [1.577, 2.73, 14.782], [8.939, 8.732, 22.982], [1.897, 0.241, 19.219], [7.356, 9.276, 18.591], [5.618, 10.395, 19.356], [7.135, 6.009, 18.839], [0.193, 2.341, 22.552], [1.942, 6.288, 22.924], [3.697, 3.812, 21.16], [1.943, 1.041, 22.925], [0.191, 1.093, 20.968], [7.378, 0.792, 17.724], [3.462, 2.319, 15.704], [7.189, 7.588, 22.559], [6.18, 9.554, 14.696], [1.86, 9.166, 16.63], [1.942, 10.175, 21.453], [6.945, 2.085, 19.134], [3.764, 7.575, 18.893], [0.515, 7.916, 15.917], [2.865, 2.552, 17.751], [10.496, 10.22, 16.951], [0.134, 2.245, 17.245], [3.701, 1.093, 20.97], [1.943, 8.731, 22.98], [3.686, 4.245, 18.549], [4.706, 7.127, 14.418], [7.19, 1.094, 20.971], [0.195, 3.813, 21.158], [5.44, 8.735, 22.987], [1.947, 4.927, 21.446], [8.943, 6.29, 22.926], [5.446, 3.488, 22.973], [6.481, 7.469, 15.58], [8.682, 7.551, 18.691], [9.438, 9.005, 15.226], [2.222, 0.679, 16.145], [7.974, 3.07, 13.885], [6.138, 2.965, 12.816], [5.939, 7.74, 18.78], [1.766, 9.734, 13.607], [3.666, 9.22, 17.753], [2.582, 9.884, 12.219], [10.292, 5.671, 17.039], [9.309, 3.765, 17.655], [10.453, 6.847, 12.998], [1.476, 4.347, 13.351], [0.417, 10.255, 14.113], [3.7, 6.133, 17.71], [2.684, 9.086, 14.699], [3.899, 1.934, 11.447], [4.434, 9.297, 13.605]]}, "structure_after_r2SCAN": {"cell_angstrom": [10.5, 10.5, 28.0], "elements": "O O Si O O O O O O Si Si O Si Si Si O O O Si O O O Si O O O Si Si O O Si O O O Si O Si O O Si O O O O O Si O Si O Si Si O O Si Si Si O O O O O Si O O O O Si Si O O O O Hf O O Hf Hf O O Hf O O O Hf O O O O O O O O O Hf O O O Hf Hf O O Hf O Hf O O Hf O Hf O Hf O O O Hf O Hf Hf O O O O O Hf Hf O Hf Hf Hf Hf O O O O O O Hf O O O O Hf O O Yb O Yb O Yb O O Be O O O Yb Be Yb O O O O Yb", "tags": "0111101110000010111110111110000101101110001000100110001101101110110101012112212111112221121122221122211112222121211112222211211211111122112222221111111111111111111", "positions_angstrom": [[4.499, 5.243, 7.838], [2.167, 2.582, 9.273], [4.514, 5.785, 13.876], [4.799, 5.913, 12.274], [1.562, 8.348, 10.28], [5.368, 9.921, 7.668], [6.422, 3.035, 15.451], [9.79, 3.409, 12.514], [0.125, 6.176, 9.641], [0.792, 3.009, 8.488], [7.914, 2.068, 6.214], [8.447, 5.785, 8.347], [2.76, 0.124, 5.474], [0.438, 2.083, 5.703], [9.028, 6.03, 9.794], [2.792, 8.955, 5.06], [-0.075, 6.144, 14.111], [8.457, 7.438, 10.32], [1.401, 6.737, 10.434], [8.599, 4.772, 10.734], [9.262, 8.192, 12.702], [0.823, 3.657, 5.319], [2.816, 9.214, 10.802], [6.22, 0.99, 9.659], [6.602, 7.871, 12.034], [8.104, 2.079, 11.146], [3.004, 3.163, 10.55], [3.788, 9.513, 7.861], [1.086, 4.467, 7.769], [6.609, 2.054, 5.209], [2.963, 7.455, 5.891], [5.325, 6.623, 9.893], [4.731, 3.863, 5.584], [5.911, 5.309, 14.616], [4.199, 5.531, 9.378], [4.02, 1.155, 5.055], [9.398, 6.148, 15.366], [1.059, 6.56, 12.021], [4.094, 8.362, 11.529], [8.201, 5.135, 6.89], [9.337, 1.757, 5.461], [6.716, 5.608, 6.321], [1.956, 3.975, 11.421], [8.079, 3.522, 6.918], [2.84, 0.066, 7.093], [6.01, 0.874, 8.083], [4.256, 4.083, 10.051], [5.057, 2.26, 5.741], [9.622, 5.495, 6.12], [9.243, 3.269, 10.982], [7.084, 0.811, 11.011], [3.342, 8.028, 7.368], [1.396, 0.926, 5.013], [5.08, 5.308, 6.308], [4.951, 2.04, 12.558], [5.989, 4.517, 16.187], [7.493, 1.018, 7.404], [5.923, 0.718, 12.168], [7.333, 9.461, 16.476], [1.676, 6.366, 5.908], [2.754, 6.164, 9.769], [5.259, 7.179, 11.409], [10.097, 2.974, 9.609], [4.261, 6.503, 5.51], [3.498, 9.786, 9.457], [8.381, 1.404, 14.825], [0.707, 5.04, 6.257], [8.112, 8.386, 11.57], [0.707, 1.94, 7.285], [8.678, 4.649, 15.31], [5.08, 1.998, 7.354], [7.939, 9.933, 11.109], [8.641, 5.349, 21.269], [4.691, 2.907, 18.981], [6.862, 4.055, 17.658], [3.389, 2.762, 22.375], [6.889, 2.763, 22.377], [4.235, 1.596, 13.974], [5.138, 6.712, 22.75], [3.532, 1.208, 18.407], [8.688, 2.698, 19.066], [5.124, 5.496, 19.254], [8.711, 10.516, 19.236], [6.402, 0.957, 15.691], [-0.115, 9.486, 20.993], [8.642, 3.907, 22.799], [3.389, 9.485, 20.99], [8.293, 7.31, 15.109], [3.28, 4.78, 14.126], [3.393, 6.763, 20.791], [6.348, 6.128, 16.78], [1.621, 5.363, 19.178], [6.883, 9.484, 20.992], [8.634, 10.598, 21.276], [6.887, 6.765, 20.791], [8.634, 1.463, 22.749], [1.35, 8.206, 18.47], [-0.245, 7.054, 18.649], [5.137, 10.601, 21.279], [6.894, 4.235, 20.983], [1.638, 3.904, 22.793], [10.165, 1.291, 18.606], [4.559, 1.355, 16.592], [0.12, 1.629, 15.337], [8.695, 5.536, 19.171], [-0.111, 6.766, 20.79], [5.142, 5.351, 21.268], [5.138, 1.466, 22.756], [-0.114, 8.008, 22.379], [4.4, 4.228, 16.523], [3.388, 8.009, 22.379], [1.387, 3.02, 14.677], [8.633, 9.153, 22.804], [1.583, 0.623, 19.065], [7.063, 9.656, 18.426], [5.331, 10.81, 19.198], [6.832, 6.425, 18.69], [-0.113, 2.762, 22.373], [1.637, 6.709, 22.746], [3.391, 4.233, 20.981], [1.637, 1.463, 22.746], [-0.115, 1.514, 20.79], [7.072, 1.132, 17.55], [3.245, 2.65, 15.586], [6.884, 8.009, 22.38], [5.872, 9.816, 14.611], [1.579, 9.517, 16.55], [1.637, 10.596, 21.274], [6.632, 2.434, 18.948], [3.462, 7.906, 18.752], [0.215, 8.264, 15.877], [2.594, 2.916, 17.592], [10.227, 10.592, 16.817], [-0.155, 2.611, 17.079], [3.395, 1.514, 20.792], [1.637, 9.152, 22.802], [3.411, 4.608, 18.381], [4.458, 7.39, 14.302], [6.885, 1.515, 20.793], [-0.111, 4.234, 20.979], [5.134, 9.156, 22.808], [1.641, 5.348, 21.268], [8.638, 6.711, 22.748], [5.14, 3.909, 22.794], [6.259, 7.771, 15.449], [8.38, 7.948, 18.535], [9.176, 9.364, 15.117], [1.976, 1.003, 16.033], [7.792, 3.317, 13.792], [5.995, 3.226, 12.685], [5.651, 8.132, 18.58], [1.52, 10.006, 13.517], [3.364, 9.586, 17.661], [2.372, 10.047, 12.126], [10.005, 6.016, 16.907], [9.018, 4.132, 17.513], [10.388, 7.112, 12.905], [1.267, 4.571, 13.221], [0.197, 10.57, 14.014], [3.406, 6.503, 17.53], [2.401, 9.366, 14.637], [3.787, 2.036, 11.425], [4.148, 9.483, 13.55]]}, "run_times": ["melt and quench of 2 cells with the learned potential PET-MAD, 64 runs (163 atoms): 3,358 to 9,322 s each on 4 vCPUs (AMD EPYC).", "r²SCAN relaxation in VASP, 128 runs (163 atoms): 1,114 to 22,033 s each on 16 vCPUs (AMD EPYC, Intel Xeon).", "HSE06 single point in VASP, 4 runs (163 atoms): 1,211 to 2,397 s each on 16 vCPUs (AMD EPYC, Intel Xeon)."]}